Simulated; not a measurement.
{"formula": "C13H10ClNO", "space_group": "P-1", "property": "band gap under pressure", "method": {"name": "r²SCAN+rVV10, from cells of slightly less and more volume with the shape and atoms relaxed, at 0 K", "program": "dft", "known_error": "In our tests of r²SCAN on nine mostly stiff crystals without moments, the gap's dE/d ln V was on average 1.0 eV from the measured one and its dE/dP 7 meV per GPa, though a soft crystal's error per GPa can be many times that."}, "notes": ["Its molecules, chains or layers are only weakly bound to one another, so the modulus, and any slope per GPa, is rough.", "The remaining notes are on the crystal's structure and ground state.", "In a crystal of molecules, the gap in r²SCAN+rVV10 was typically 35 to 45% narrower than by G₀W₀ in our tests."], "values": {"gap_slope_with_pressure_meV_per_GPa": null, "gap_slope_with_log_volume_eV": null, "least_direct_gap_slope_with_log_volume_eV": 1.21, "hydrostatic_bulk_modulus_GPa": 12.7}, "structure": {"cell": {"a": 5.384, "b": 7.337, "c": 13.601, "alpha": 106.96, "beta": 100.92, "gamma": 90.04}, "sites": [["C", "2i", 0.016, 0.2269, 0.1478], ["C", "2i", 0.078, 0.6775, 0.6785], ["C", "2i", 0.1426, 0.6894, 0.784], ["C", "2i", 0.1484, 0.2516, 0.3604], ["C", "2i", 0.2068, 0.1756, 0.6618], ["C", "2i", 0.2095, 0.1722, 0.7634], ["C", "2i", 0.2413, 0.157, 0.187], ["C", "2i", 0.3098, 0.1692, 0.2926], ["C", "2i", 0.3732, 0.6643, 0.1803], ["C", "2i", 0.377, 0.6641, 0.2825], ["C", "2i", 0.4137, 0.257, 0.638], ["C", "2i", 0.4189, 0.2534, 0.8413], ["C", "2i", 0.4253, 0.2592, 0.5298], ["H", "2i", 0.0362, 0.7848, 0.9349], ["H", "2i", 0.0408, 0.2772, 0.5002], ["H", "2i", 0.0428, 0.1108, 0.6014], ["H", "2i", 0.0523, 0.106, 0.782], ["H", "2i", 0.2052, 0.618, 0.626], ["H", "2i", 0.2118, 0.6012, 0.1183], ["H", "2i", 0.2176, 0.6004, 0.3012], ["H", "2i", 0.3184, 0.633, 0.8125], ["H", "2i", 0.3658, 0.0898, 0.1347], ["H", "2i", 0.4836, 0.1124, 0.3219], ["O", "2i", 0.3709, 0.737, 0.4985], ["N", "2i", 0.1956, 0.2578, 0.4665], ["Cl", "2i", 0.419, 0.249, 0.9682]], "relaxed_in": "r²SCAN+rVV10", "starting_structure": "a measured one from the Crystallography Open Database"}, "ground_state": {"method": "r²SCAN+rVV10", "program": "dft", "energy_above_hull_meV_per_atom": 224, "band_gap_eV": 3.26, "magnetic_order": "none"}, "notes_on_the_results": {"notes": ["With 2% less and more volume (steps of 0.02 in ln V), and the shape and atoms relaxed, the pressure changes by +0.27 and −0.23 GPa, which is a bulk modulus of 12.7 GPa. Each 1% of volume changes a by 0.12%, b by 0.58% and c by 0.20%, and the angles too.", "The r²SCAN+rVV10 gap changes by −21 meV when squeezed and by +10 meV when stretched. Those make no single slope, as the bottom of the conduction bands moves to another k-point when squeezed. The squeezed side alone gives a dE/d ln V of 1.03 eV and the stretched side 0.50, and neither counts as a result.", "The least direct gap changes by −25 meV when squeezed and by +23 meV when stretched, so its dE/d ln V is 1.21 eV and its dE/dP is −95.5 meV per GPa.", "The remaining notes are on the crystal's structure and ground state.", "Its volume ends 8% smaller than in the measured structure from which it began. The calculation leaves out thermal and zero-point expansion."]}, "run_times": {"this_property": ["r²SCAN+rVV10 relaxation in a fixed cell, 11 runs (52 atoms, 96 k-points): from 29 s (1 step) to 2.1 min (8 steps) on 16 vCPUs, summing to 16 min.", "r²SCAN+rVV10 single point with band energies, 3 runs (52 atoms, 24 k-points): from 7 s (bands at 35 k-points) to 9 s (bands at 36 k-points) on 16 vCPUs (AMD EPYC), summing to 24 s.", "Together these used 4.5 vCPU-hours."]}}